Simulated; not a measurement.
{"material": "amorphous GeSb₂Te₄", "nominal_atomic_percent": {"Ge": 14.29, "Sb": 28.57, "Te": 57.14}, "how_its_cells_were_made": "A learned potential (a NEP) cooled 6 melts of about 98 atoms (starting temperature 1200 K) at 0.7 to 6.3 K/ps, under 0.3 GPa, and another, PET-MAD, annealed them. VASP, in r²SCAN+rVV10 without spin, then relaxed each glass's atoms and volume at 0 K. The melts were cooled under a load, which was chosen to bring six trial glasses near their measured densities. So fast a quench leaves more disorder than a real glass has, and the composition may really crystallise or unmix.", "cells": 6, "density": {"method": "The volume that VASP's r²SCAN+rVV10 gave after the learned potential's quench.", "known_error": "It was about 4% under the measured density in 32 chalcogenide glasses and films.", "g_per_cm3": 5.8}, "thermal_conductivity": {"method": "Calculated by the harmonic theory of Allen and Feldman, in r²SCAN+rVV10 without spin, by our plane-wave PAW DFT code. That relaxed each cell's atoms again at its volume, to 0.003 eV/Å, and found its force constants by perturbation theory, at 300 eV and Γ. They were interpolated to 4×4×4 wavevectors, with the long-ranged forces of the Born charges. Those forces are left out in cells 4, 5 and 6, where the filled and empty levels at that k-point, which may be a defect's, lie within 0.5 eV, and the levels there are smeared by 0.05 eV. A mode's diffusivity sums its couplings to the others by the heat flux, and we gave that sum's delta function a Gaussian's standard deviation of 0.28 to 0.29 meV, which is four spacings of the lower half of the modes. The modes have Bose–Einstein statistics, and the structure is frozen at every temperature. Anharmonicity, the long free paths of sound waves, any electrons' heat and a film's interfaces are left out.", "known_error": "It usually reads low, and it failed its check on changes. For about 35 chalcogenide glasses and films at room temperature, it gave a median of about 0.75 of the measured value, and 0.6 to 1.15 for eight in ten. Most bulk selenides read about 0.7, as did Ge₂Sb₂Te₅, the best-measured film, while one laboratory's films and two Te-rich glasses mostly read high. It followed the changes among bulk Ge–Ga–Se glasses, but among like tellurides it did worse than assuming none. Other temperatures are unchecked, and many such glasses soften or crystallise below 600 K.", "numerical_tests": "In tests on about ten chalcogenide cells, another k-point moved the value at 300 K by up to 4%, and the recommended 500 eV by about 1% at most. Leaving out the Born charges' forces lowered it by 2 to 6%. VASP's force constants, with our own sum, gave 7% more in one cell. Twice the atoms moved GeSe₂'s by −1 ± 3%.", "cautions": ["Some of these results are doubtful; see the notes after them."], "at_300_k_w_per_m_k": 0.166, "its_standard_error_over_the_cells": 0.007, "by_cell_at_300_k_w_per_m_k": {"1": 0.161, "2": 0.165, "3": 0.166, "4": 0.157, "5": 0.201, "6": 0.149}, "thermal_diffusivity_at_300_k_mm2_per_s": 0.139, "by_temperature_w_per_m_k": {"100 K": 0.155, "150 K": 0.162, "200 K": 0.164, "250 K": 0.166, "300 K": 0.166, "400 K": 0.167, "500 K": 0.167, "600 K": 0.168}, "notes_on_the_results": {"cautions": ["In cells 2 and 3, some interpolated modes away from Γ are imaginary, and are left out."]}}, "minimum_thermal_conductivity": {"method": "Cahill and Pohl's formula, for comparison, with the speeds of sound from Voigt's averages of VASP's r²SCAN+rVV10 elastic constants. For those a learned potential proposed how the ions follow a strain.", "known_error": "It reads high. For about 35 chalcogenides, the value at 300 K was a median 1.3 times the measured one, and 1.1 to 2.1 for eight in ten. Such cells' Young's moduli average about 14% under the measured ones, so the speeds are probably a little low.", "longitudinal_and_transverse_speeds_km_per_s": [2.27, 1.21], "at_300_k_w_per_m_k": 0.25, "at_high_temperature_w_per_m_k": 0.25}, "thermodynamics": {"method": "Our harmonic sums over the same r²SCAN+rVV10 modes of our DFT code, at constant volume.", "known_error": "They weren't checked against measurements. They leave out anharmonicity, expansion, the glass transition and the configurational entropy.", "heat_capacity_j_per_g_k": {"100 K": 0.176, "150 K": 0.194, "200 K": 0.201, "250 K": 0.205, "300 K": 0.207, "400 K": 0.209, "500 K": 0.209, "600 K": 0.21}, "vibrational_entropy_at_300_k_j_per_k_and_mole_of_atoms": 49.4, "zero_point_energy_mev_per_atom": 17.7}, "vibrations": {"method": "Our sums over the same harmonic r²SCAN+rVV10 modes and Allen–Feldman diffusivities of our DFT code, with the cells pooled. A participation ratio is 1 where all atoms share a mode's energy equally.", "known_error": "They weren't checked against measurements. In four cells of various glasses, VASP's wavenumbers agreed within about 5 cm⁻¹ (root mean square). So small a cell describes the lowest band poorly, and overstates a localised mode's participation ratio.", "columns": ["per cent of the modes", "their mean diffusivity in mm²/s", "per cent of the conductivity at 300 K", "their mean participation ratio at Γ", "per cent of the infrared intensity at Γ, by the Born charges of cells 1, 2 and 3"], "by_wavenumber_per_cm": {"0 to 20": [3.4, 0.51, 12.7, 0.39, 0.9], "20 to 40": [12.1, 0.281, 24.9, 0.5, 4.3], "40 to 60": [16.4, 0.194, 23.2, 0.51, 8.6], "60 to 80": [15.5, 0.146, 16.6, 0.46, 12.9], "80 to 100": [10.4, 0.094, 7.1, 0.32, 12.7], "100 to 120": [8.0, 0.072, 4.1, 0.23, 19.8], "120 to 140": [9.4, 0.073, 4.9, 0.27, 18.6], "140 to 160": [11.4, 0.056, 4.5, 0.26, 11.7], "160 to 180": [8.3, 0.033, 1.9, 0.18, 5.8], "180 to 200": [2.6, 0.005, 0.1, 0.05, 2.5], "200 to 220": [1.5, 0.002, 0.0, 0.03, 1.3], "220 to 240": [1.0, 0.001, 0.0, 0.02, 0.8], "240 to 260": [0.2, 0.0, 0.0, 0.02, 0.2]}}, "dielectric_response": {"method": "Perturbation theory in r²SCAN+rVV10 by our DFT code, on one shifted k-point, with the ions' part from the harmonic modes at Γ. One soft mode can dominate that part in a cell, so these are medians over cells 1, 2 and 3.", "known_error": "These weren't checked against measurements, and defect levels in a quenched cell's gap can inflate them. In 99 chalcogenide cells the electronic constant was a median 6% above that of a method in VASP, and the static one 9%. In cells 1, 2 and 3, the program warned that the k-points may be too few for this response.", "electronic_dielectric_constant": 20.3, "static_dielectric_constant": 48.1, "mean_born_charges_e": {"Ge": 2.33, "Sb": 3.43, "Te": -2.3}}, "notes_on_the_results": {"remarks": ["5 of the 6 melts showed Bragg peaks at first, and ended amorphous only when cooled again, faster."]}, "run_times": ["melt and quench on a learned NEP in LAMMPS, and an anneal on PET-MAD-S 1.6, 6 runs (98 atoms): 633 to 908 s each on 4 vCPUs (Intel Xeon).", "r²SCAN+rVV10 relaxation, perturbation theory with a field and Allen–Feldman sums in our DFT code, 3 runs (98 atoms): 2,914 to 3,085 s each on 16 vCPUs (AMD EPYC).", "r²SCAN+rVV10 relaxation, perturbation theory and Allen–Feldman sums in our DFT code, 3 runs (98 atoms): 1,043 to 2,730 s each on 16 vCPUs (AMD EPYC)."]}